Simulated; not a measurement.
{"formula": "CsLiZnTe2", "space_group": "I-4m2", "property": "effective masses", "method": {"name": "r²SCAN+rVV10 without spin–orbit coupling or phonons, as the bare bands' conductivity masses, averaged over each edge's carriers at 300 K", "program": "The DFT code and BoltzTraP2 26.3.1", "known_error": "In our tests against HSE06 with spin–orbit coupling, r²SCAN's mean masses were 8% off for the electrons of 12 semiconductors and 13% off for the holes of nine, which were mostly too light."}, "notes": ["A carrier's mass is the harmonic mean over directions.", "The distance to the next band is the least at one k-point, among the states within 0.1 eV of the edge.", "Spin–orbit coupling on its heavy atoms can change the masses markedly.", "Spin–orbit coupling splits a degenerate valence top, and can make the holes' density-of-states mass lighter.", "The remaining notes are on the crystal's structure and ground state.", "The gap in r²SCAN+rVV10 is typically 20 to 30% too narrow, by our tests.", "With spin–orbit coupling a gap in r²SCAN+rVV10 is usually too narrow, so it needn't be nearer the real one than the gap without."], "values": {"electron_mass_mₑ": 0.24, "electron_masses_by_direction_mₑ": {"in the ab plane": 0.21, "along c": 0.32}, "electron_density_of_states_mass_mₑ": 0.23, "effective_density_of_conduction_states_at_300_K_per_cm3": 2.7e+18, "conduction_bottom_at": "Γ", "distance_to_the_next_conduction_band_eV": 0.91, "hole_mass_mₑ": 0.87, "hole_masses_by_direction_mₑ": {"in the ab plane": 0.62, "along c": 4.3}, "hole_density_of_states_mass_mₑ": 2.4, "effective_density_of_valence_states_at_300_K_per_cm3": 9.2e+19, "valence_top_at": "Γ", "distance_to_the_next_valence_band_eV": 0.0}, "structure": {"cell": {"a": 4.452, "c": 15.495}, "sites": [["Cs", "2a", 0, 0, 0], ["Li", "2c", 0, 0.5, 0.25], ["Zn", "2d", 0, 0.5, 0.75], ["Te", "4e", 0, 0, 0.3511]], "relaxed_in": "r²SCAN+rVV10", "starting_structure": "a calculated one, made by putting other elements into a structure from the Materials Project or the Crystallography Open Database and relaxing it with the learned potential PET-OMat"}, "ground_state": {"method": "r²SCAN+rVV10", "program": "dft", "energy_above_hull_meV_per_atom": 0, "magnetic_order": "none"}, "notes_on_the_results": {"notes": ["Two bands meet at the valence top, to within 5 meV."]}, "run_times": {"this_property": ["r²SCAN+rVV10 single point with band energies, 4 runs (5 atoms, 75 k-points): from 6 s (bands at 1 k-point) to 10 s (bands at 162 k-points) on 4 vCPUs, summing to 33 s.", "r²SCAN+rVV10 single point with band energies, 3 runs (5 atoms, 75 k-points): from 8 s (bands at 248 k-points) to 10 s (bands at 320 k-points) on 16 vCPUs (Intel Xeon), summing to 26 s.", "BoltzTraP2, band interpolation and Boltzmann transport (5 atoms, 4 bands, 570 irreducible k-points): 22 s on 4 vCPUs (AMD EPYC).", "Together these used 11 vCPU-minutes."]}}